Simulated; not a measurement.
{"formula": "Pd8PtAl2", "space_group": "C2/m", "property": "optical response and colour of a metal", "method": {"name": "r²SCAN", "program": "dft", "known_error": "In our tests on 21 metals, its reflectance near 633 nm missed the measured one by 4 percentage points in the median, but by 19 to 28 in copper, TiN and AuAl₂, and in an earlier test by 38 in VN."}, "notes": ["The spectrum is that of independent particles, without local fields or spin–orbit coupling. The free electrons' damping isn't calculated, but taken as 0.1 eV. The transitions between bands are smeared by 0.1 eV, and their lifetimes, which would smooth peaks and dips, are left out.", "A reflectance is a flat surface's at normal incidence, and the colour is that of its mirror reflection in daylight. They and ε are means over polarisations. The film is free-standing and has that mean ε, and the sunlight is AM1.5G. The sphere is far smaller than the wavelength, and a value for a range is a mean over photon energy.", "The lowest plasmon is taken as the first energy at which ε₁ rises through zero with an ε₂ under 2, or under 5 if that zero is sharp."], "values": {"unscreened_plasma_energy_of_free_electrons_eV": 4.04, "least_unscreened_plasma_energy_over_polarisations_eV": 3.46, "polarisation_of_plasmon_and_onset": "in the direction in which the crystal conducts best", "lowest_plasmon_eV": null, "interband_onset_eV": null, "reflectance_percent": {"450 nm": 57, "550 nm": 62, "633 nm": 65, "650 nm": 66}, "permittivity_at_633_nm": {"ε1": -10, "ε2": 18}, "interband_ε2": {"0.5 eV": 106, "0.75 eV": 72, "1 eV": 49, "1.25 eV": 33, "1.5 eV": 26, "2 eV": 18, "3 eV": 10, "5 eV": 4.9}, "plasmonic_quality_−ε1/ε2_at_633_nm": 0.55, "colour_CIELAB": {"L*": 83, "a*": 1, "b*": 4, "C*": 4}, "sunlight_absorbed_by_an_opaque_piece_percent": 32, "daylight_through_a_10_nm_film_percent": 25, "width_of_hyperbolic_range_eV": 0.0, "absorption_of_a_small_sphere_in_water_um2_per_um3": {"400 to 700 nm": 19, "700 to 1350 nm": 3.9}, "mean_interband_ε2_from_800_to_2500_nm": 53}, "structure": {"cell": {"a": 13.686, "b": 3.995, "c": 6.258, "beta": 109.47}, "sites": [["Pd", "4i", 0.1052, 0, 0.4654], ["Pd", "4i", 0.1789, 0, 0.9248], ["Pd", "4i", 0.3472, 0, 0.784], ["Pd", "4i", 0.4567, 0, 0.269], ["Pt", "2a", 0, 0, 0], ["Al", "4i", 0.2817, 0, 0.3434]], "relaxed_in": "r²SCAN", "starting_structure": "a calculated one from the Alexandria database"}, "ground_state": {"method": "r²SCAN", "program": "dft", "energy_above_hull_meV_per_atom": 25, "magnetic_order": "none"}, "notes_on_the_results": {"notes": ["The free electrons' plasma energy is 4.04 eV (4.4 at 36° from c, 4.2 along b and 3.5 at 17° from a). The plasmon is given for light polarised in the direction in which the crystal conducts best. That polarisation's ε₁ first rises through zero at 6.61 eV, but with an ε₂ of 3.6 that is too damped to count as a plasmon. With such a loss a zero counts only if its width is under a fifth of its energy, and this one's width is more than that energy. That polarisation has no plasmon up to 24 eV.", "For light polarised in the direction in which the crystal conducts best, the ε₂ of the transitions between bands is already over 1 at 0.3 eV, the lowest energy that is looked at, so no onset is given.", "At 633 nm, depending on the polarisation, the reflectance runs from 63 to 67%, a contrast of 4 points.", "The absorption of a small sphere of it in water has no strong, clear peak between 0.5 and 5 eV, but rises to 87 μm² per μm³ by 5 eV. The sphere's plasmon needs ε₁ near −3.5 and a small ε₂.", "From 6.05 eV to 6.81 eV, ε₁ is negative for one polarisation and positive for another, and that is the widest of several such stretches. But to count as hyperbolic it has to be larger in size than ε₂ in both, and no such range is 0.05 eV wide. Within that stretch it comes nearest at 6.49 eV, where ε is −0.21 + 3.7i at 39° from a and 0.24 + 4.0i along b."]}, "run_times": {"this_property": ["r²SCAN single point with independent-particle optics (11 atoms, 432 k-points, 180 bands, k·p interpolation between the k-points): 1.7 min on 16 vCPUs (AMD EPYC)."]}}